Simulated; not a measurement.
{"formula": "Ba2Te3", "space_group": "I4_1/amd", "property": "orbital make-up of the electronic states", "method": {"name": "r²SCAN+rVV10, with Löwdin's projections of the states", "program": "our DFT code", "known_error": "In our tests on 61 crystals, our DFT code and VASP agreed within 0.05 eV on a centre and 1 point on a share nine times in ten, but another choice of orbitals often changes a share by 10 to 60% of itself, and typically moves a centre by 0.1 eV, or by 0.3 for an early metal's d and 0.7 for a metal's p."}, "notes": ["Our DFT code projects the states on free atoms' orbitals, made orthogonal by Löwdin's method, and our own script averages over energy, so counts and shares are approximate.", "A shell's centre is the mean energy of the middle 80% of its filled states, over all its element's atoms, and its marks are the means around their 10% and 90% points. Its count includes its share of the bonds, so a formally empty shell has one too.", "Energies are from the Fermi level, and states are counted down to −17 eV. A shell may have gaps between its marks, so its centre is a mean and needn't be a level. Weight in a distant band can pull a mark far out, and the centre too.", "Densities of states are of both spins, and are converged to about 5%, except beside narrow peaks and in dips. Those at the Fermi level are averaged over about 0.1 eV, so beside a steep edge they take in its tail.", "The rest of the states lies in shells that aren't named, such as most elements' outer s, or in no orbital, as between the atoms. Most metals' empty p shells aren't projected on, so their neighbours' counts and shares take in part of that weight.", "The empty d shell of Ba is projected on for the shares, and not for the counts.", "The d shell of Ba is wide enough to take in part of the neighbours' states, so its weight at the Fermi level can be too high.", "These states are calculated without spin–orbit coupling, which would split Ba 5p and Te 5p."], "caution": "The crystal's structure or ground state is in some doubt; see the notes after the results.", "values": {"filled_shells": {"Ba 5p": {"electrons_per_atom": 6.0, "centre_eV": -12.77, "lower_mark_eV": -13.1, "upper_mark_eV": -12.2}, "Te 5s": {"electrons_per_atom": 1.9, "centre_eV": -9.88, "lower_mark_eV": -11.3, "upper_mark_eV": -8.8}, "Te 5p": {"electrons_per_atom": 5.0, "centre_eV": -1.42, "lower_mark_eV": -3.0, "upper_mark_eV": -0.3}}, "states_at_the_fermi_level_per_eV_per_atom": 0.65, "mean_states_per_eV_per_atom_in_ranges_from_the_fermi_level": {"−1.5 to 0 eV": 1.2, "−0.3 to 0 eV": 1.02, "0 to 0.3 eV": 0.24, "0 to 1.5 eV": 0.12}, "shares_at_the_fermi_level_percent": {"Te 5p": 88, "Ba 5d": 9, "Te 5s": 1, "the rest": 2}, "states_at_the_fermi_level_per_eV_per_atom_of_its_element": {"Ba 5d": 0.14, "Te 5s": 0.008, "Te 5p": 0.95}}, "structure": {"origin_choice": 2, "cell": {"a": 6.44, "c": 17.974}, "sites": [["Ba", "8e", 0, 0.25, 0.0721], ["Te", "4a", 0, 0.75, 0.125], ["Te", "8d", 0, 0, 0.5]], "relaxed_in": "r²SCAN+rVV10", "starting_structure": "a calculated one from the Alexandria database"}, "ground_state": {"method": "r²SCAN+rVV10", "program": "our DFT code", "energy_above_hull_meV_per_atom": 78, "magnetic_order": "none"}, "notes_on_the_results": {"notes": ["Within 1.5 eV of the Fermi level the density of states, per eV and atom and averaged over about 0.1 eV, is highest (1.77) at −0.70 eV. It stays above half of that from −1.53 to −0.12 eV, which reaches beyond those 1.5 eV. Within 1.5 eV of the Fermi level it is lowest (0.074) at +1.10 eV.", "The remaining notes are on the crystal's structure and ground state.", "Another structure of this formula, one from Alexandria in space group P-1, lies 5 meV per atom below the crystal."]}, "run_times": {"this_property": ["Our DFT code, r²SCAN+rVV10 single point with density of states, 2 runs (10 atoms, 6×6×6 k-mesh, 11×11×11 k-mesh for the density of states): 31 s each on 16 vCPUs (AMD EPYC).", "Of these, the runs added for the analysis of the shells (methods run: r²SCAN+rVV10) used 8.3 vCPU-minutes.", "Of these, the runs added for the analysis of the Fermi level (methods run: r²SCAN+rVV10) used 8.3 vCPU-minutes.", "A calculation may also rest on runs that weren't added for it."]}}